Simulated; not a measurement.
{"formula": "Sr2EuCu2NbO8", "space_group": "I4/mcm", "property": "band gap and magnetic moments under pressure", "method": {"name": "r²SCAN, from cells of slightly less and more volume with the shape and atoms relaxed, at 0 K", "program": "dft", "known_error": "In our tests of r²SCAN on nine mostly stiff crystals without moments, the gap's dE/d ln V was on average 1.0 eV from the measured one and its dE/dP 7 meV per GPa, though a soft crystal's error per GPa can be many times that, and those tests say nothing of a magnet's slopes."}, "notes": ["The remaining notes are on the crystal's structure and ground state.", "r²SCAN puts Eu's filled 4f levels too high, which narrows the gap of a compound of divalent Eu or closes it, and its volume can be 5% too small. It also binds trivalent Eu too weakly, by about 0.6 eV for each Eu atom beyond its usual error, in our test against measurement.", "Beside the open 4f shell of trivalent Ce, Eu or Yb, the gap in r²SCAN usually opens at the 4f levels, and was 4 to 8 times too narrow in our tests on five oxides.", "r²SCAN can choose the wrong magnetic order, or give one to a crystal that really has none."], "caution": "Some of these results are doubtful; see the notes after them.", "structure": {"cell": {"a": 5.461, "c": 23.326}, "sites": [["Sr", "8g", 0, 0.5, 0.0998], ["Eu", "4b", 0, 0.5, 0.25], ["Cu", "8f", 0, 0, 0.1796], ["Nb", "4c", 0, 0, 0], ["O", "8f", 0, 0, 0.0836], ["O", "8h", 0.1831, 0.6831, 0], ["O", "16l", 0.2487, 0.7487, 0.3146]], "relaxed_in": "r²SCAN", "starting_structure": "a calculated one from the Materials Project"}, "values": {"gap_slope_with_pressure_meV_per_GPa": -1.4, "gap_slope_with_log_volume_eV": 0.19, "least_direct_gap_slope_with_log_volume_eV": 0.17, "log_moment_slope_with_log_volume": 0.15, "hydrostatic_bulk_modulus_GPa": 139}, "ground_state": {"method": "r²SCAN", "program": "dft", "energy_above_hull_meV_per_atom": 0, "band_gap_eV": 0.21, "magnetic_order": "ferrimagnetic", "kind_of_order_is_decided_in_this_method": false}, "notes_on_the_results": {"notes": ["With 1% less and more volume (steps of 0.01 in ln V), and the shape and atoms relaxed, in the same magnetic order, the pressure changes by +1.43 and −1.36 GPa, which is a bulk modulus of 139 GPa. Each 1% of volume changes a by 0.25% and c by 0.50%.", "The r²SCAN gap changes by −2 meV when squeezed and by +2 meV when stretched, so dE/d ln V is 0.19 eV and dE/dP is −1.4 meV per GPa.", "The least direct gap changes by −2 meV when squeezed and by +2 meV when stretched, so its dE/d ln V is 0.17 eV and its dE/dP is −1.2 meV per GPa.", "The integral of the spin density's size, which is 0.55 μB per atom, changes by −0.15% when squeezed and by +0.14% when stretched, so d ln m/d ln V is 0.15. The net moment doesn't change.", "A slope of under 1 eV in the volume is within the method's error, so even its sign is unsure.", "The remaining notes are on the crystal's structure and ground state.", "Its Eu has a moment of about 6 μB, which marks it as trivalent, or nearly so. The real trivalent ion has no moment in its ground state, since its orbital moment, which is left out here, cancels its spin. r²SCAN also puts its one empty majority-spin 4f level at or just above the Fermi level, which closes any real gap or makes it far too narrow.", "The magnetic order is undecided, since the states that were compared may fill their orbitals differently."]}, "run_times": {"this_property": ["r²SCAN relaxation in a fixed cell, 5 runs (28 atoms, 128 k-points, spin-polarised): from 42 s (1 step) to 66 s (4 steps) on 16 vCPUs, summing to 4.3 min.", "r²SCAN single point with band energies, 3 runs (28 atoms, 128 k-points, bands at 76 k-points, spin-polarised): 28 to 31 s each on 16 vCPUs (AMD EPYC), summing to 88 s.", "Together these used 92 vCPU-minutes."]}}